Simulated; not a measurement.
{"formula": "BaTeO3", "space_group": "P2_1/m", "property": "point defect", "of": {"defect": "Mn on Te's site"}, "method": {"name": "r²SCAN supercell at one k-point, searched from several starting structures in PBEsol, corrected for its size, and set against HSE06's band edges", "program": "VASP 6.6.1, with our DFT code for the band edges and the permittivity, and pydefect 0.10.1 for the correction", "known_error": "Twenty-nine levels of Ti to Cu, nearly all in tetrahedral semiconductors, were 0.2 eV from measured ones on average, but both in gaps of over 3.5 eV were 0.8 too high; formation energies were 0.5 eV off for Schottky and Frenkel pairs, nearly all in halides, and a like calculation of neutral oxygen vacancies was 0.8 eV off."}, "notes": ["Charges from +4 to −1 were calculated, in a supercell of 60 atoms whose images lie 11.2 Å apart. There, at one mean-value k-point, away from Γ, VASP relaxed 29 defect structures with PBEsol, and then, with r²SCAN, the best at each charge that the defect held. A relaxation stops, often at its first step in the second functional, once it is predicted to gain under 4 meV more in the first or 8 meV in the second, and that gain is counted. One that runs out of steps may have up to 50 meV left. The size correction (after Kumagai and Oba) uses a static permittivity of 8.9 to 19.6 by axis.", "Only the nearest neighbours are listed, so longer bonds may be left out.", "The remaining notes are on the crystal's structure and ground state.", "The gap in r²SCAN is typically 20 to 30% too narrow, by our tests."], "caution": "Some of these results are doubtful; see the notes after them.", "values": {"stable_charges": null, "transition_levels": null, "formation_energy_with_fermi_level_at_valence_band_top_eV": null, "formation_energy_with_fermi_level_in_mid_gap_eV": null}, "structure": {"cell": {"a": 4.638, "b": 5.937, "c": 7.102, "beta": 106.33}, "sites": [["Ba", "2e", 0.1608, 0.25, 0.3107], ["Te", "2e", 0.4292, 0.25, 0.8505], ["O", "2e", 0.8453, 0.25, 0.8872], ["O", "4f", 0.3223, 0.0123, 0.672]], "relaxed_in": "r²SCAN", "starting_structure": "a measured one from the Crystallography Open Database"}, "ground_state": {"method": "r²SCAN", "program": "our DFT code", "energy_above_hull_meV_per_atom": 0, "magnetic_order": "none"}, "notes_on_the_results": {"notes": ["The band edges are HSE06's, by our DFT code, 3.9 eV apart. Aligned by the mean electrostatic potential, HSE06's valence-band top lies 0.53 eV below r²SCAN's, and its conduction-band bottom 0.23 eV above r²SCAN's, whose gap is 3.13 eV with the supercell's settings. These values leave out spin–orbit coupling, which hardly changes the ground state's gap. Unless it is said below, a deep level stays put while those edges move, so its depth changes by that edge's shift.", "The defect's levels aren't settled, since at a charge of +4 the whole cell rearranged. Started from the same rearrangement, the perfect supercell gains nothing that matters in PBEsol, so the rearrangement is the defect's own, and reaches too far for this cell.", "The study goes on without counting those runs of the defect, so none of the numbers below is settled. As the Fermi level rises through the gap, the defect's charge goes from +3 to +2, then +1, then 0, then −1. (+3/+2) lies 0.21 eV above the valence-band top and 3.69 eV below the conduction-band bottom. (+2/+1) lies 0.61 eV above the valence-band top and 3.29 eV below the conduction-band bottom. (+1/0) lies 1.84 eV above the valence-band top and 2.05 eV below the conduction-band bottom. (0/−1) lies 3.15 eV above the valence-band top and 0.74 eV below the conduction-band bottom.", "At a charge of +3, it has 4 O at 1.62 Å, where Te had 3 O at 1.87 Å, and lies 0.8 Å off the site, and one O atom has moved 1.8 Å off its site. At a charge of +2, with one unpaired electron and 90% of the atoms' spin on one Mn, it has 4 O at 1.63 to 1.67 Å, where Te had 3 O at 1.87 Å, and lies 0.8 Å off the site, and one O atom has moved 1.9 Å off its site. At a charge of +1, with two unpaired electrons and 87% of the atoms' spin on one Mn, it has 4 O at 1.65 to 1.83 Å, where Te had 3 O at 1.87 Å, and lies 0.9 Å off the site, and one O atom has moved 2.0 Å off its site. At a charge of 0, with three unpaired electrons and 94% of the atoms' spin on one Mn, it has 3 O at 1.69 to 1.72 Å, where Te had 3 O at 1.87 Å, and lies 0.6 Å off the site, and one O atom has moved 1.9 Å off its site. At a charge of −1, with four unpaired electrons and 93% of the atoms' spin on one Mn, it has 3 O at 1.77 Å, where Te had 3 O at 1.87 Å, and lies 0.7 Å off the site.", "Formation energy, not settled: 1.76 eV with the Fermi level in mid-gap (−0.90 eV at the valence-band top and 1.02 eV at the conduction-band bottom), under the conditions of growth that favour the defect most, with chemical potentials, counted from the elements at 0 K, of −2.62 eV for Mn and 0.00 eV for Te, in equilibrium with solid BaMnO₃ from the Materials Project. Where the energy is below zero, the defect would form until it had moved the Fermi level.", "At a charge of +1 the defect can capture an electron from the conduction-band bottom, which frees 2.05 eV. Its luminescence isn't settled, since its levels aren't, so these numbers are only for information. The atoms then move, by 5.6 amu^½ Å in mass-weighted distance, and give 1.16 eV to phonons, so the emission peaks at 0.89 eV. Of that relaxation, 0.37 eV is the correction for the cell's size, mostly for the ions' polarisation beyond it. The motion and its forces are only those within the cell. By the forces that set off that motion, the phonons' mean energy is 62 meV, and so the Huang–Rhys factor is 19. That makes the band 0.63 eV wide at half its height in the cold, and 0.69 eV at 300 K. The two states' parabolas cross 0.17 eV up, which is the classical barrier to capture without light. Any error in HSE06's gap passes into these energies.", "At a charge of +4 at least one starting structure didn't settle, or rearranged the whole cell, and is left out. Where Mn has a partly filled d or f shell, its levels are less sure, since r²SCAN misplaces such a shell. That near the valence-band top, and at so high a charge, (+3/+2) may not lie in the gap at all, given the error of the correction for the cell's size.", "These further numbers aren't settled. Another state at a charge of +4 isn't counted, since the whole cell rearranged. If it is counted, then by r²SCAN's own states, at +4, +3, +2, +1, 0 and −1, (+4/+1) lies 0.69 eV above the valence-band top."]}, "run_times": {"this_property": ["Our DFT code, r²SCAN single point (10 atoms, 48 k-points): 10 s on 4 vCPUs (Intel Xeon 6975P-C).", "Our DFT code, HSE06 single point with band energies (10 atoms, 36 k-points, bands at 4 k-points): 57 s on 16 vCPUs (AMD EPYC).", "Our DFT code, r²SCAN single point with band energies (10 atoms, 108 k-points, bands at 4 k-points): 12 s on 4 vCPUs (AMD EPYC).", "Our DFT code, r²SCAN DFPT Γ-point phonons, permittivity and Born charges with their ground state (10 atoms, 48 k-points, further k-points of its own for the field's response): 4.5 min on 4 vCPUs (AMD EPYC 7R43).", "Our DFT code, r²SCAN DFPT Γ-point phonons with their ground state (10 atoms, 200 k-points): 18 s on 16 vCPUs (AMD EPYC 9R45).", "pydefect, finite-size charge corrections, 34 runs: 2 to 4 s each on 4 vCPUs, summing to 93 s.", "Its runs, timed or not, include those on the perfect crystal, and any on an element, but not those behind its hull of competing phases."]}}